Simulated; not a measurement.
{"formula": "Hf2TiN2", "space_group": "C2/m", "property": "orbital make-up of the electronic states", "method": {"name": "r²SCAN, with Löwdin's projections of the states", "program": "our DFT code", "known_error": "In our tests on 61 crystals, our DFT code and VASP agreed within 0.05 eV on a centre and 1 point on a share nine times in ten, but another choice of orbitals often changes a share by 10 to 60% of itself, and typically moves a centre by 0.1 eV, or by 0.3 for an early metal's d and 0.7 for a metal's p."}, "notes": ["Our DFT code projects the states on free atoms' orbitals, made orthogonal by Löwdin's method, and our own script averages over energy, so counts and shares are approximate.", "A shell's centre is the mean energy of the middle 80% of its filled states, over all its element's atoms, and its marks are the means around their 10% and 90% points. Its count includes its share of the bonds, so a formally empty shell has one too.", "What a shell has below the lowest energy that is counted, as in the 2s bands of N, O and F, is left out, so its count can be short.", "Energies are from the Fermi level, and states are counted down to −12 eV. A shell may have gaps between its marks, so its centre is a mean and needn't be a level. Weight in a distant band can pull a mark far out, and the centre too.", "Densities of states are of both spins, and are converged to about 5%, except beside narrow peaks and in dips. Those at the Fermi level are averaged over about 0.1 eV, so beside a steep edge they take in its tail.", "The rest of the states lies in shells that aren't named, such as most elements' outer s, or in no orbital, as between the atoms. Most metals' empty p shells aren't projected on, so their neighbours' counts and shares take in part of that weight.", "These states are calculated without spin–orbit coupling, which would split Hf 5d."], "structure": {"cell": {"a": 10.046, "b": 4.618, "c": 6.15, "beta": 114.09}, "sites": [["Hf", "4i", 0.0182, 0, 0.2659], ["Hf", "4i", 0.3258, 0, 0.8957], ["Ti", "4i", 0.3525, 0, 0.3972], ["N", "4i", 0.1696, 0, 0.0856], ["N", "4i", 0.4943, 0, 0.7496]], "relaxed_in": "r²SCAN", "starting_structure": "a calculated one from the Alexandria database"}, "values": {"filled_shells": {"Hf 5d": {"electrons_per_atom": 2.6, "centre_eV": -3.27, "lower_mark_eV": -6.6, "upper_mark_eV": -0.5}, "Ti 3d": {"electrons_per_atom": 2.7, "centre_eV": -2.24, "lower_mark_eV": -6.0, "upper_mark_eV": -0.3}, "N 2p": {"electrons_per_atom": 4.1, "centre_eV": -5.49, "lower_mark_eV": -7.0, "upper_mark_eV": -4.1}}, "states_at_the_fermi_level_per_eV_per_atom": 0.37, "mean_states_per_eV_per_atom_in_ranges_from_the_fermi_level": {"−1.5 to 0 eV": 0.44, "−0.3 to 0 eV": 0.43, "0 to 0.3 eV": 0.41, "0 to 1.5 eV": 0.41}, "shares_at_the_fermi_level_percent": {"Hf 5d": 47, "Ti 3d": 40, "N 2p": 8, "the rest": 5}, "states_at_the_fermi_level_per_eV_per_atom_of_its_element": {"Hf 5d": 0.44, "Ti 3d": 0.74, "N 2p": 0.072}}, "ground_state": {"method": "r²SCAN", "program": "our DFT code", "energy_above_hull_meV_per_atom": 28, "magnetic_order": "none"}, "notes_on_the_results": {"notes": ["Within 1.5 eV of the Fermi level the density of states, per eV and atom and averaged over about 0.1 eV, is highest (0.57) at −1.25 eV. Within 1.5 eV of the Fermi level it is lowest (0.31) at −0.70 eV."]}, "run_times": {"this_property": ["Our DFT code, r²SCAN single point with density of states (10 atoms, 567 k-points, 3,072-point k-mesh for the density of states): 49 s on 16 vCPUs (AMD EPYC)."]}}